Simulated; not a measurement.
{"formula": "Ba3Lu2O5S", "space_group": "P4/mmm", "property": "refractive index and optical absorption", "method": {"name": "r²SCAN by independent particles, moved to HSE06's gap, without excitons, local fields, phonons or spin–orbit coupling", "program": "dft", "known_error": "In our tests on 54 crystals with direct gaps over 1.2 eV, it missed the refractive index measured below the gap by 3% on average, while Abbe numbers were about a quarter too high, and absorption near the edge was often only half the measured."}, "notes": ["r²SCAN puts lutetium's filled 4f level too high, so it may form the valence top here or mix into it, where a real crystal's doesn't.", "The onsets share the error of HSE06's gap. In our tests on 150 semiconductors to which it gave 1 to 4 eV, HSE06 missed the measured gap by 0.3 eV on average, and was up to about 1 eV too narrow in ionic ones.", "The remaining notes are on the crystal's structure and ground state.", "The gap in r²SCAN is typically 20 to 30% too narrow, by our tests."], "structure": {"cell": {"a": 4.307, "c": 11.404}, "sites": [["Ba", "1a", 0, 0, 0], ["Ba", "2g", 0, 0, 0.3492], ["Lu", "2h", 0.5, 0.5, 0.1823], ["O", "1c", 0.5, 0.5, 0], ["O", "4i", 0, 0.5, 0.2059], ["S", "1d", 0.5, 0.5, 0.5]], "relaxed_in": "r²SCAN", "starting_structure": "a calculated one, made by putting other elements into a structure from the Materials Project or the Crystallography Open Database and relaxing it with the learned potential PET-OMat"}, "values": {"refractive_index_at_long_wavelengths": 2.05, "electronic_permittivity": 4.19, "refractive_index_at_589_nm": 2.1, "refractive_index_at_589_nm_by_polarisation": {"across c": 2.09, "along c": 2.13}, "birefringence_at_long_wavelengths": 0.036, "birefringence_at_589_nm": 0.043, "abbe_number": 27, "onset_of_direct_absorption_at_1_per_μm_eV": 4.41, "onset_above_band_gap_eV": 0.47, "onset_of_direct_absorption_at_10_per_μm_eV": 5.33, "direct_absorption_at_589_nm_per_μm": 0, "efficiency_of_an_ideal_solar_cell_0.5_μm_thick_by_direct_absorption_percent": 0.0}, "ground_state": {"method": "r²SCAN", "program": "dft", "energy_above_hull_meV_per_atom": 19, "magnetic_order": "none"}, "notes_on_the_results": {"notes": ["Every transition is moved up by 0.66 eV, which makes the least direct gap 3.94 eV, as in HSE06. That is also its band gap.", "The transition across r²SCAN's least direct gap, at Γ, is forbidden or nearly so: its Kane energy 2|p|²/m is under 0.01 eV. The first transition at that point whose mean Kane energy is 1 eV or more lies 0.51 eV higher.", "Direct absorption that is under 1 per μm, but can still matter in a thick piece, begins at the least direct gap of 3.94 eV.", "Some polarisation reaches 1 per μm at 4.40 eV, and at 4.89 eV all of them do, a spread of 0.49 eV. By axis, it is first reached at 4.89 eV across c and 4.40 eV along c.", "Up to 11 eV, the mean ε₂, smoothed by 0.1 eV, has a peak of 7.0 at 6.9 eV."]}, "run_times": {"this_property": ["HSE06 single point with band energies (11 atoms, 36 k-points, bands at 2 k-points): 7 s on 16 vCPUs (AMD EPYC).", "r²SCAN single point with independent-particle optics (11 atoms, 100 k-points, 50-point k-mesh for the optics, 125 bands, k·p interpolation between the k-points): 26 s on 4 vCPUs (AMD EPYC).", "r²SCAN single point with independent-particle optics (11 atoms, 100 k-points, 1 k-point for the optics, 46 empty bands): 10 s on 4 vCPUs (AMD EPYC).", "Together these used 4.3 vCPU-minutes."]}}